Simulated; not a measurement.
{"series": "Capture at the (+2/+1) level of Fe_Ga in wurtzite GaN, alone and with a neighbouring defect", "what_changes": "the neighbour", "about": "These values are gathered from the members' own records, and the series may have further members that aren't given here. A pair of members is compared in the methods that have both. The methods disagree on it if two put it in opposite orders, each by more than any stated margin, and it's otherwise too close to tell if one is within that margin. Signs are counted likewise. A percentage is null where the mean size is within the margin. Agreement between methods doesn't show that they're right.", "quantities": [{"quantity": "the level above the valence band, in eV", "methods_and_checks": ["DFT, in supercells of 120 to 224 sites, with the screened hybrid HSE06, r²SCAN with 1/ε∞ of exact exchange (DD-r²SCAN), the middle-range hybrid HISS and plain r²SCAN. Each has its own band edges and its own curves, along the line between the two charges' minima. A small v is a vacancy. HSE06's levels passed their lab check, missing 55 measured ones, mostly in Si, Ge and GaN, by 0.13 eV on average (10% of the gap), while HISS's and r²SCAN's failed it. HSE06's differences within a host missed by 0.14 eV, nearly their own mean size, its only three in oxides were about 0.4 eV too shallow, and no gate oxide or silicon nitride was checked."], "members": [{"member": "Fe_Ga–v_N", "HSE06": 0.74, "DD-r²SCAN": 0.97, "HISS": 1.45, "r²SCAN": 0.15}, {"member": "Fe_Ga–N_i", "note": "Its own record has further notes. It's outside the gap in r²SCAN.", "HSE06": 0.29, "DD-r²SCAN": 0.41, "HISS": 0.54, "r²SCAN": -0.24}, {"member": "F_N–Fe_Ga", "note": "Its own record has further notes.", "HSE06": 1.07, "DD-r²SCAN": 1.35, "HISS": 1.15, "r²SCAN": 0.74}, {"member": "Fe_Ga–Ga_i", "note": "Its own record has further notes. In Fe_Ga–Ga_i(+2), Fe has left its site. In Fe_Ga–Ga_i(+1), Fe has left its site.", "HSE06": 1.8, "DD-r²SCAN": 2.02, "HISS": 2.12, "r²SCAN": 1.2}], "agreement": {"margin": 0.03, "all methods": {"on_each_member's_sign": {"agree": 3, "disagree": 1}, "on_each_pair's_order": {"agree": 5, "disagree": 1}}, "DD-r²SCAN against HSE06": {"on_each_member's_sign": {"agree": 4, "disagree": 0}, "on_each_pair's_order": {"agree": 6, "disagree": 0}, "mean_difference": 0.212, "mean_absolute_difference_as_percent_of_the_mean_size": 21.8, "mean_absolute_difference_in_changes_between_members_as_percent_of_their_mean_size": 10.1}, "HISS against HSE06": {"on_each_member's_sign": {"agree": 4, "disagree": 0}, "on_each_pair's_order": {"agree": 5, "disagree": 1}, "mean_difference": 0.34, "mean_absolute_difference_as_percent_of_the_mean_size": 34.9, "mean_absolute_difference_in_changes_between_members_as_percent_of_their_mean_size": 40.3}, "r²SCAN against HSE06": {"on_each_member's_sign": {"agree": 3, "disagree": 1}, "on_each_pair's_order": {"agree": 6, "disagree": 0}, "mean_difference": -0.513, "mean_absolute_difference_as_percent_of_the_mean_size": 52.6, "mean_absolute_difference_in_changes_between_members_as_percent_of_their_mean_size": 17.9}}}, {"quantity": "the mean of the two charges' relaxation energies, in eV", "methods_and_checks": ["DFT, in supercells of 120 to 224 sites, with the screened hybrid HSE06, r²SCAN with 1/ε∞ of exact exchange (DD-r²SCAN), the middle-range hybrid HISS and plain r²SCAN. Each has its own band edges and its own curves, along the line between the two charges' minima. A small v is a vacancy. These missed their lab check: 20 in HSE06, mostly in GaN, were too large by 0.17 eV on average (53% of their mean), as an offset and not a factor, though changes within a host were good to 28%."], "members": [{"member": "Fe_Ga–v_N", "note": "r²SCAN's rests on an extended curve.", "HSE06": 0.99, "DD-r²SCAN": 0.95, "HISS": 1.13, "r²SCAN": 0.8}, {"member": "Fe_Ga–N_i", "note": "Its own record has further notes. r²SCAN's rests on an extended curve.", "HSE06": 1.0, "DD-r²SCAN": 1.01, "HISS": 1.18, "r²SCAN": 0.71}, {"member": "F_N–Fe_Ga", "note": "Its own record has further notes.", "HSE06": 0.82, "DD-r²SCAN": 0.86, "HISS": 0.85, "r²SCAN": 0.8}, {"member": "Fe_Ga–Ga_i", "note": "Its own record has further notes. In Fe_Ga–Ga_i(+2), Fe has left its site. In Fe_Ga–Ga_i(+1), Fe has left its site.", "HSE06": 0.74, "r²SCAN": 0.7}]}, {"quantity": "the classical barrier to capturing an electron, in eV, where the level is in the gap and the curves give one under 2.5", "methods_and_checks": ["DFT, in supercells of 120 to 224 sites, with the screened hybrid HSE06, r²SCAN with 1/ε∞ of exact exchange (DD-r²SCAN), the middle-range hybrid HISS and plain r²SCAN. Each has its own band edges and its own curves, along the line between the two charges' minima. A small v is a vacancy. These missed their lab check: half of 16 in HSE06 were 0.12 to 2.3 eV where the measured activation energy is under 0.09, so a high one doesn't show that the real capture is slow."], "members": [{"member": "Fe_Ga–v_N", "note": "HSE06's rests on an extended curve."}, {"member": "Fe_Ga–N_i", "note": "Its own record has further notes. HSE06's is not found, as the level stops moving."}, {"member": "F_N–Fe_Ga", "note": "Its own record has further notes. HSE06's, DD-r²SCAN's, HISS's and r²SCAN's rest on an extended curve."}, {"member": "Fe_Ga–Ga_i", "note": "Its own record has further notes. In Fe_Ga–Ga_i(+2), Fe has left its site. In Fe_Ga–Ga_i(+1), Fe has left its site. r²SCAN's rests on an extended curve.", "r²SCAN": 0.08}]}, {"quantity": "the classical barrier to capturing a hole, in eV, where the level is in the gap and the curves give one under 2.5", "methods_and_checks": ["DFT, in supercells of 120 to 224 sites, with the screened hybrid HSE06, r²SCAN with 1/ε∞ of exact exchange (DD-r²SCAN), the middle-range hybrid HISS and plain r²SCAN. Each has its own band edges and its own curves, along the line between the two charges' minima. A small v is a vacancy. These missed their lab check: half of 16 in HSE06 were 0.12 to 2.3 eV where the measured activation energy is under 0.09, so a high one doesn't show that the real capture is slow."], "members": [{"member": "Fe_Ga–v_N", "note": "DD-r²SCAN's and HISS's rest on an extended curve.", "HSE06": 0.01, "DD-r²SCAN": 0.0, "HISS": 0.01}, {"member": "Fe_Ga–N_i", "note": "Its own record has further notes.", "DD-r²SCAN": 0.07, "HISS": 0.08}, {"member": "F_N–Fe_Ga", "note": "Its own record has further notes.", "HSE06": 0.05, "HISS": 0.05, "r²SCAN": 0.0}, {"member": "Fe_Ga–Ga_i", "note": "Its own record has further notes. In Fe_Ga–Ga_i(+2), Fe has left its site. In Fe_Ga–Ga_i(+1), Fe has left its site. HSE06's rests on an extended curve."}]}]}